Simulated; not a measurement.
{"property": "how strain changes a hop's barrier", "host": "3C-SiC", "formula": "SiC", "defect": "Ge on a site of Si paired with a vacancy of Si", "symbol": "Ge_Si–v_Si", "method": "Plane-wave PAW DFT, in a supercell of 256 sites with one k-point away from Γ, Gaussian smearing of 0.01 eV and no symmetry, at 0 K and without vibrations, dispersion or spin–orbit coupling. The starts are the lowest form and the highest saddle of the lowest path for long-range travel that a search with elastic bands had found in r²SCAN, without strain and with an older build. That path keeps the vacancy within 4.4 Å of the guest. r²SCAN relaxed the atoms to 0.005 eV/Å without strain, and to 0.01 at each strain of the series. The saddle, to twice those forces, came from a minimum-mode search that tested its curvature and order once but not its ends, and was mostly followed by relaxations across that mode and our own Newton steps along it. HSE06 and PBEsol each moved the atoms again, without strain. Each method has its own lattice and elastic constants, and its cutoff's middle is 450 eV in r²SCAN, 390 eV in HSE06 and 390 eV in PBEsol. Each relaxed cell was searched for lower electronic states, with an open shell's net spin held. A strained one starts from the unstrained structure and magnetic order, so another form may come lower under strain. Dipoles come from the stress less the perfect supercell's, averaged over the defect's own symmetry. Charged formation energies have Kumagai and Oba's correction, with r²SCAN's static permittivity and its slope in the strain. Their dipoles take the band edge's own slope, in place of the program's estimated offset. A barrier is a plain difference of energies.", "known_error": "This kind missed its check against measurements. The main methods missed five measured migration volumes, all small, by 93% of their mean size on average. Only one was in a host with a gap, germanium, where r²SCAN has the right sign but over twice the size. No saddle's anisotropy was checked. A migration volume can depend on the supercell's size, mostly in oxides and Ge. In r²SCAN a larger supercell changed 13 of 77 migration volumes by over 10% and 0.5 Å³, with a median of 19% among those. Ten of them were among the 32 in oxides, and two among the five in Ge.", "definitions": "Strain and stress are positive in tension. The conventional cell's a lies along x and its b in the plane of x and y, and tensors are listed as xx, yy, zz, yz, xz and xy. The elastic dipole is minus the formation energy's slope in the strain, with the atoms' chemical potentials fixed. The relaxation volume is that energy's slope in the pressure, where 1 Å³ is 6.24 meV/GPa. It's the crystal's change of volume at a fixed number of sites. An atom's listed neighbours are only its nearest, and may leave out bonds that are over about a tenth longer. So these volumes and the series leave out the new site that a vacancy's atom may take elsewhere, which its formation volume and enthalpy would include. A charged defect's values depend on where its electrons go, and have the Fermi level tied to the valence band's top unless they name the conduction band. Where a strain splits either edge, dipoles and slopes take its mean. The barrier is the saddle's energy over the lowest form's, which needn't lie beside it, and leaves out the defect's formation. The migration dipole is the saddle's less the mean over the lowest form's orientations, and a positive migration volume means that pressure raises the barrier. Under biaxial strain the crystal is a film on the named plane with a free face, and under uniaxial stress a bar along the named direction with free sides, both by linear elasticity. Planes or directions that are alike in r²SCAN are listed apart where another method tells them apart. They may be alike only by chance. Otherwise that method's state has less symmetry, or a slight distortion was averaged away in r²SCAN, and then which of them is singled out is arbitrary. Slopes are for the printed orientation under each equivalent plane or direction. The series takes at each sign the one that lowers the energy most, as if the defect could turn, and does so for the form and the saddle separately, so it gives the easiest copy of this hop, which needn't be enough for long-range travel. The barrier's slopes hold only while a strain splits the lowest form's orientations by less than kT.", "notes": ["By the search, a change of spin on the way could lower the barrier.", "Another form lay within 0.15 eV of the lowest, and could fall below it under strain.", "This charge needn't be the stable one at a given Fermi level.", "The series changes the barrier by more than the margin at which the search met another saddle on this path. No such rival was strained, so at the larger strains this needn't be the barrier to travel."], "host_crystal": {"space_group": "F-43m", "a_b_c_Å": {"r²SCAN": [4.357, 4.357, 4.357], "HSE06": [4.349, 4.349, 4.349], "PBEsol": [4.356, 4.356, 4.356]}, "volume_per_atom_Å3": {"r²SCAN": 10.34, "HSE06": 10.28, "PBEsol": 10.33}, "bulk_modulus_GPa": {"r²SCAN": 226, "HSE06": 232, "PBEsol": 221}, "elastic_constants_in_r²SCAN_GPa": {"C11": 413, "C12": 133, "C44": 260}, "band_gap_eV": {"r²SCAN": 1.72, "HSE06": 2.22, "PBEsol": 1.24}, "gap_under_pressure_meV_per_GPa": {"r²SCAN": -2.8, "HSE06": -2.6, "PBEsol": -4.0}}, "lowest_form": {"charge": -1, "net_spin_μB": 3, "structure_in_r²SCAN": {"point_group_within_0.04_Å": "mm2", "in_words": "One Ge has 4 C at 1.95 to 1.96 Å, and lies on a site of Si, which in the perfect crystal has 4 neighbours at a mean 1.89 Å. A site of Si, which in the perfect crystal has 4 neighbours at a mean 1.89 Å, is empty, with 4 C at 2.05 Å from its middle. The largest moments, in μB, are 0.49 on C, 0.49 on C, 0.48 on C and 0.48 on C.", "nearest_atoms_Å": ["Ge 0.00 0.00 -2.17", "C 1.13 1.13 -1.06", "C -1.13 -1.13 -1.06", "C 1.13 -1.13 -3.31", "C -1.13 1.13 -3.31", "C 1.18 1.18 3.36", "C -1.19 -1.19 3.36", "C 1.18 -1.18 0.99", "C -1.19 1.18 0.99"]}, "Bader_charges_and_volumes_in_r²SCAN": "Ge +1.54 e and 9.9 Å³; the perfect host's C -2.89 e and 16.4 Å³; the perfect host's Si +2.89 e and 4.2 Å³", "elastic_dipole_eV": {"r²SCAN": [7.7, 7.7, 7.7, 0.0, 0.0, 0.0], "HSE06": [8.0, 8.0, 7.9, 0.0, 0.0, 0.0], "PBEsol": [6.9, 6.9, 6.9, 0.0, 0.0, 0.0]}, "relaxation_volume_Å3": {"r²SCAN": 5.5, "HSE06": 5.5, "PBEsol": 5.0}, "relaxation_volume_with_the_Fermi_level_at_the_conduction_band_Å3": {"r²SCAN": 5.9, "HSE06": 5.9, "PBEsol": 5.6}}, "saddle": {"charge": -1, "net_spin_μB": 3, "structure_in_r²SCAN": {"point_group_within_0.04_Å": "1", "in_words": "One Ge has 4 C at 1.94 to 1.98 Å, and lies on a site of Si, which in the perfect crystal has 4 neighbours at a mean 1.89 Å. One Si lies between the sites, with 1 C at 1.79 Å and 2 C at 2.11 to 2.12 Å. A site of Si, which in the perfect crystal has 4 neighbours at a mean 1.89 Å, is empty, with 4 C at 1.88 to 2.12 Å from its middle. A site of Si, which in the perfect crystal has 4 neighbours at a mean 1.89 Å, is empty, with 4 C at 1.91 to 2.12 Å from its middle. The largest moments, in μB, are 0.58 on C, 0.58 on C and 0.57 on C.", "nearest_atoms_Å": ["Si 0.21 0.36 0.84", "Ge -0.79 -0.11 -2.41", "C 0.28 -1.43 0.79", "C 0.24 1.04 -1.24", "C 0.37 1.00 2.86", "C -1.80 1.00 0.70", "C 2.40 1.01 0.89", "C -1.93 -1.28 -1.35", "C 0.32 -1.25 -3.59", "C -1.93 1.00 -3.60", "C -2.02 -1.36 3.09", "C 2.59 -1.36 -1.52"]}, "Bader_charges_and_volumes_in_r²SCAN": "Ge +1.54 e and 10.1 Å³; Si +2.60 e and 5.5 Å³", "elastic_dipole_eV": {"r²SCAN": [3.8, 16.3, 2.5, 0.4, 5.8, 0.0], "HSE06": [5.3, 16.9, 2.8, 0.4, 5.5, 0.0], "PBEsol": [3.1, 14.5, 1.3, 0.0, 5.5, -0.4]}, "relaxation_volume_Å3": {"r²SCAN": 5.3, "HSE06": 5.8, "PBEsol": 4.6}, "relaxation_volume_with_the_Fermi_level_at_the_conduction_band_Å3": {"r²SCAN": 5.8, "HSE06": 6.2, "PBEsol": 5.2}}, "hop": {"largest_moves_between_its_ends": "Si by (-2.2, 0.0, 2.1) Å", "barrier_eV": {"r²SCAN": 3.7, "HSE06": 3.69, "PBEsol": 3.49}, "migration_dipole_eV": {"r²SCAN": [-3.9, 8.6, -5.2, 0.4, 5.8, 0.0], "HSE06": [-2.6, 9.0, -5.2, 0.4, 5.5, 0.0], "PBEsol": [-3.8, 7.6, -5.6, 0.0, 5.5, -0.4]}, "migration_volume_Å3": {"r²SCAN": -0.1, "HSE06": 0.3, "PBEsol": -0.4}, "slopes_of_the_barrier": {"meV_per_%_of_biaxial_strain": {"(0 0 1)": {"r²SCAN": -80, "HSE06": -98, "PBEsol": -78}, "(0 1 0)": {"r²SCAN": 146, "HSE06": 138, "PBEsol": 147}, "(1 0 0)": {"r²SCAN": -59, "HSE06": -55, "PBEsol": -47}}, "meV_per_%_of_strain_under_uniaxial_stress": {"[1 1 0]": {"r²SCAN": -43, "HSE06": -52, "PBEsol": -37}, "[1 -1 0]": {"r²SCAN": -42, "HSE06": -52, "PBEsol": -45}, "[1 0 -1]": {"r²SCAN": 132, "HSE06": 125, "PBEsol": 130}, "[0 1 1]": {"r²SCAN": -34, "HSE06": -33, "PBEsol": -25}, "[0 1 -1]": {"r²SCAN": -28, "HSE06": -26, "PBEsol": -25}, "[1 0 1]": {"r²SCAN": 24, "HSE06": 21, "PBEsol": 26}}}, "classical_rates_with_an_assumed_prefactor_of_1e13_per_s": {"at_400_°C": {"log10_of_hops_per_s": {"r²SCAN": -14.7, "HSE06": -14.6, "PBEsol": -13.2}, "factor_at_1_GPa_of_pressure": {"r²SCAN": 1.0, "HSE06": 0.97, "PBEsol": 1.0}, "range_of_the_methods_in_decades": 1.5}, "at_1000_°C": {"log10_of_hops_per_s": {"r²SCAN": -1.6, "HSE06": -1.6, "PBEsol": -0.8}, "factor_at_1_GPa_of_pressure": {"r²SCAN": 1.0, "HSE06": 0.98, "PBEsol": 1.0}, "range_of_the_methods_in_decades": 0.8}}}, "agreement_of_the_methods": "Each of the defect's volumes and slopes has 3 methods. Of the 13 that aren't close to zero, they agree on every sign, and their range is a median 19% of the largest size.", "series_in_r²SCAN": {"hydrostatic_pressure": {"volume_change_%": [-1.5, 0.0, 1.5], "pressure_GPa": [3.5, 0.0, -3.29], "lowest_form": {"mean_distance_from_Ge_to_its_4_nearest_C_Å": [1.947, 1.957, 1.966], "mean_distance_from_an_empty_site_of_Si_to_its_neighbours_Å": [2.025, 2.052, 2.077]}, "saddle": {"mean_distance_from_Ge_to_its_4_nearest_C_Å": [1.951, 1.961, 1.971], "mean_distance_from_an_empty_site_of_Si_to_its_neighbours_less_any_that_has_left_its_site_Å": [1.97, 1.988, 2.006]}, "barrier_eV": [3.698, 3.7, 3.702]}, "biaxial_strain_on_(0 0 1)_unless_another_is_named": {"strain_%": [-2.0, -1.0, 0.0, 1.0, 2.0], "stress_GPa": [-9.86, -4.76, 0.0, 4.44, 8.59], "volume_change_per_unit_strain": 1.35, "lowest_form": {"plane": ["(0 1 0)", "(0 1 0)", null, "(0 0 1)", "(0 0 1)"], "mean_distance_from_Ge_to_its_4_nearest_C_Å": [1.939, 1.948, 1.957, 1.965, 1.974], "mean_distance_from_an_empty_site_of_Si_to_its_neighbours_Å": [2.003, 2.027, 2.052, 2.075, 2.099]}, "saddle": {"plane": ["(0 1 0)", "(0 1 0)", null, "(0 0 1)", "(0 0 1)"], "mean_distance_from_Ge_to_its_4_nearest_C_Å": [1.946, 1.953, 1.961, 1.971, 1.981], "mean_distance_from_an_empty_site_of_Si_to_its_neighbours_less_any_that_has_left_its_site_Å": [1.958, 1.974, 1.988, 2.004, 2.021]}, "barrier_eV": [3.415, 3.557, 3.7, 3.61, 3.498]}, "uniaxial_stress_along_[1 1 0]_unless_another_is_named": {"strain_%": [-1.0, 0.0, 1.0], "stress_GPa": [-5.02, 0.0, 4.75], "volume_change_per_unit_strain": 0.72, "lowest_form": {"direction": ["[1 -1 0]", null, "[1 1 0]"], "mean_distance_from_Ge_to_its_4_nearest_C_Å": [1.952, 1.957, 1.961], "mean_distance_from_an_empty_site_of_Si_to_its_neighbours_Å": [2.039, 2.052, 2.064]}, "saddle": {"direction": ["[1 0 -1]", null, "[1 1 0]"], "mean_distance_from_Ge_to_its_4_nearest_C_Å": [1.956, 1.961, 1.967], "mean_distance_from_an_empty_site_of_Si_to_its_neighbours_less_any_that_has_left_its_site_Å": [1.978, 1.988, 1.996]}, "barrier_eV": [3.567, 3.7, 3.653]}}, "run_times": ["r²SCAN relaxation and search for lower states of the perfect supercell, in the DFT code (256 atoms): 128 s on 8 vCPUs (AMD EPYC).", "r²SCAN relaxation and search for lower states, in the DFT code (255 atoms): 851 s on 8 vCPUs (AMD EPYC 9755).", "r²SCAN relaxations and searches for lower states under strain of the perfect supercell, in the DFT code, 6 runs (256 atoms): 185 to 572 s each on 8 vCPUs (AMD EPYC).", "r²SCAN relaxations and searches for lower states under strain, in the DFT code (255 atoms): 5,206 s on 8 vCPUs (Intel Xeon).", "r²SCAN saddle search and search for lower states, in the DFT code (255 atoms): 2,791 s on 8 vCPUs (AMD EPYC 9755).", "r²SCAN saddle searches and searches for lower states under strain, in the DFT code (255 atoms): 7,059 s on 8 vCPUs (AMD EPYC).", "HSE06 relaxation and search for lower states of the perfect supercell, in the DFT code (256 atoms): 32 s on one H200.", "HSE06 relaxation and search for lower states, in the DFT code (255 atoms): 36 s on one H100.", "HSE06 saddle search and search for lower states, in the DFT code (255 atoms): 58 s on one H100.", "PBEsol relaxation and search for lower states of the perfect supercell, in the DFT code (256 atoms): 73 s on 8 vCPUs (AMD EPYC).", "PBEsol relaxation and search for lower states, in the DFT code (255 atoms): 691 s on 8 vCPUs (Intel Xeon).", "PBEsol saddle search and search for lower states, in the DFT code (255 atoms): 1,131 s on 8 vCPUs (Intel Xeon)."]}